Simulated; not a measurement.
{"formula": "Ba2TbNbO6", "space_group": "I4/m", "property": "the electronic and static permittivities, Born charges and optical vibrations at Γ", "method": {"name": "the dielectric response, starting from the crystal as relaxed in RPBE", "program": "our DFT code", "run_in": "RPBE", "as_run": ["Our DFT code calculated the response to a field and the vibrations at Γ by perturbation theory in RPBE, for the relaxed crystal."], "by_quantity": ["birefringence: RPBE, of the electrons alone, at long wavelengths; in size", "refractive index: RPBE, of the electrons alone, at long wavelengths"], "in_general": "Perturbation theory gives the electronic permittivity and, except in most magnets, the Born charges. Where it can't take the ground state's functional, another stands in. Harmonic vibrations give the ions' part. Against measurements, r²SCAN's electronic permittivity was typically 5% off (HSE06's 2%), at worst 31% high or 66% low, and the top frequency 3%. Across 120 crystals, r²SCAN's static permittivity was typically 4% off below 20, and 21% above. Our DFT code gives the electrons' response and force constants. A repeat uses VASP. Our own scripts take slopes where runs give only forces or Berry phases, impose symmetry and sum rules, find the modes, and apply Gonze and Lee's formulas.", "caveats": ["Our PAW files hold the 4f electrons of Tb in the core, as those of a trivalent ion, so its 4f moments and levels are left out unless a method treats that shell by name."]}, "notes": ["Our DFT code calculated the response to a field and the vibrations at Γ by perturbation theory in RPBE, for the relaxed crystal."], "caution": "Some of these results are doubtful; see the notes after them.", "values": {"electronic_permittivity": 4.79, "static_permittivity": 73.0, "refractive_index": 2.189, "birefringence": 0.017, "lowest_optical_vibration_at_Γ_in_cm⁻¹": -23, "highest_vibration_at_Γ_without_the_longitudinal_shift_in_cm⁻¹": 739, "highest_vibration_at_Γ_with_the_longitudinal_shift_in_cm⁻¹": 739}, "structure": {"cell": {"a": 6.066, "c": 8.641}, "sites": [["Ba", "4d", 0, 0.5, 0.25], ["Tb", "2a", 0, 0, 0], ["Nb", "2b", 0, 0, 0.5], ["O", "4e", 0, 0, 0.2655], ["O", "8h", 0.2335, 0.2985, 0]], "relaxed_in": "RPBE", "starting_structure": "a measured one from the Crystallography Open Database"}, "notes_on_the_results": {"notes": ["Electronic permittivity ε∞, with the ions held: 4.77 in the plane of a and b and 4.84 along c, with a mean of 4.79. Well below the gap and above the vibrations, the mean gives a refractive index of 2.189, and the birefringence is 0.017, with the higher index for a field along c.", "Born charges in e, as means over directions: Ba +2.75, Tb +4.96, Nb +6.87, O1 −2.88 (principal values −4.83, −1.91 and −1.91), O2 −2.89 (principal values −4.78, −1.98 and −1.91).", "Static permittivity, with the ions free and the cell held: 78.2 in the plane of a and b and 62.5 along c, with a mean of 73.0. Of the 68.2 that the ions add to the mean, 30.7 comes from the vibration at 79 cm⁻¹ (kinetic energy 47% Ba and 40% O), 13.9 from that at 139 cm⁻¹ (57% Tb and 33% O) and 9.18 from that at 93 cm⁻¹ (51% Ba and 33% O). No mean frequency of the polar vibrations is given, since the lowest vibration came out imaginary.", "Optical vibrations at Γ, without the longitudinal shift, run from 23i to 739 cm⁻¹, and number 27. The lowest one's kinetic energy is 96% O, and the highest one's 100% O. With the field that a long polar wave brings, the polar vibrations reach 638 cm⁻¹ at most, so the highest frequency is still the 739 of one that isn't polar.", "The lowest frequency is too near zero to tell whether the crystal would distort, since for such a vibration a real one under 31 cm⁻¹ can't be told from an imaginary one.", "By site, the lowest vibration's kinetic energy is 51% O1 and 45% O2."], "on_the_method": {"caveats": ["No mean frequency of the polar vibrations is given, since the lowest vibration came out imaginary.", "The lowest frequency is too near zero to tell whether the crystal would distort, since for such a vibration a real one under 31 cm⁻¹ can't be told from an imaginary one."]}}, "run_times": {"this_calculation": ["Our DFT code, RPBE DFPT Γ-point phonons, permittivity and Born charges with their ground state (10 atoms, 4×4×4 k-mesh, 4×4×4 k-mesh for the field's response in a reduced basis, 288-point k-mesh for the sum of the electric susceptibility): 41 s on 16 vCPUs (AMD EPYC)."]}}